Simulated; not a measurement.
{"formula": "Ce2IrPdGe4", "space_group": "Amm2", "property": "relaxed structure and formation energy", "method": {"name": "r²SCAN", "program": "dft", "known_error": "On alloys and other crystals with few anions or none in our tests, it missed measured formation enthalpies by 0.05 eV per atom and volumes by 1.5% on average. Its competing phases and elements may have used any of our builds. Put on one zero, their energies agreed within 0.13 meV per atom in nine of ten, but about one magnetic run in fifty ended in another state."}, "notes": ["A learned potential took the relaxation's first steps, and DFT finished it. No distortion of lower symmetry was looked for, except any that an order of spins or orbitals brings, so the crystal may be unstable against one.", "The values with spin–orbit coupling rest on a further run, with no atom moved and the spins started along c. All the others leave it out.", "The hull is built from a list of measured and predicted phases of these elements, in the same method. Most of those were relaxed by a learned potential and then loosely by DFT, which in a few left the potential's cell as it was.", "In our tests the cohesive energies of 22 transition metals missed by 0.4 eV per atom on average, and a compound carries its elements' errors in proportion.", "The states at the Fermi level are averaged over about 0.1 eV.", "A label such as Ce1 counts that element's sites, in the structure's order.", "Our list of phases has no other structure of this formula, so none was compared.", "r²SCAN leaves the 4f electron of trivalent Ce at the Fermi level, which can make an insulator a metal. A partly filled 4f shell has several states in r²SCAN, and a calculation can end in one that is up to 0.1 eV per atom above the lowest.", "r²SCAN can give a metal moments that are too large, or that the real one lacks, and can choose the wrong order.", "The moment on Ce is the spin alone, without the orbital moment, which opposes the spin and is usually larger."], "caution": "Some of these results are doubtful; see the notes after them.", "values": {"formation_energy_eV_per_atom": -0.831, "energy_above_hull_meV_per_atom": 16, "cohesive_energy_eV_per_atom": 5.17, "band_gap_eV": 0.0, "states_at_fermi_level_per_eV_per_atom": 0.62, "unenhanced_sommerfeld_coefficient_mJ_per_K2_per_mol_of_atoms": 1.46, "density_g_per_cm3": 8.82, "volume_Å3_per_atom": 20.47, "magnetic_order": "antiferromagnetic", "kind_of_order_is_decided_in_this_method": false, "net_moment_μB_per_formula_unit": 0.0, "formation_energy_with_spin_orbit_eV_per_atom": -0.827, "band_gap_with_spin_orbit_eV": 0.0, "states_at_fermi_level_with_spin_orbit_per_eV_per_atom": 0.64, "dimensions_of_bonding": 3, "is_polar": true, "nearest_neighbours_Å": {"Ir–Ge": 2.4, "Pd–Ge": 2.45, "Ce–Ge": 3.23}, "neighbours": {"Ce1": "10 Ge (2 at 3.24, 2 at 3.28 and 6 at 3.35 Å) and 4 Pd at 3.31 Å", "Ce2": "10 Ge at 3.23 to 3.31 Å and 4 Ir at 3.32 Å", "Ir": "5 Ge (1 at 2.40 and 4 at 2.49 Å) and 4 Ce at 3.32 Å", "Pd": "5 Ge (1 at 2.45, 2 at 2.51 and 2 at 2.52 Å) and 4 Ce at 3.31 Å", "Ge1 and Ge4": "2 Ir at 2.49 Å, 2 Pd at 2.51 to 2.52 Å, 4 Ge at 3.09 Å and 4 Ce at 3.23 to 3.28 Å", "Ge2": "1 Ir at 2.40 Å, 2 Ge at 2.54 Å and 6 Ce (4 at 3.31 and 2 at 3.35 Å)", "Ge3": "1 Pd at 2.45 Å, 2 Ge at 2.54 Å and 6 Ce (2 at 3.28 and 4 at 3.35 Å)"}, "shortest_distances_of_other_pairs_Å": {"Ir–Pd": 3.94}, "lowest_mixture_of_other_formulas": [{"formula": "CeIrGe2", "space_group": "Immm", "share_of_atoms": 0.5, "formation_energy_eV_per_atom": -0.872, "structure_is_by_analogy": true}, {"formula": "CePdGe2", "space_group": "Cmcm", "share_of_atoms": 0.5, "formation_energy_eV_per_atom": -0.822, "structure_is_by_analogy": true}], "energy_above_that_mixture_meV_per_atom": 16}, "structure": {"cell": {"a": 4.4, "b": 4.345, "c": 17.131}, "sites": [["Ce", "2a", 0, 0, 0], ["Ce", "2b", 0.5, 0, 0.2185], ["Ir", "2a", 0, 0, 0.7894], ["Pd", "2b", 0.5, 0, 0.4317], ["Ge", "2a", 0, 0, 0.3599], ["Ge", "2a", 0, 0, 0.6491], ["Ge", "2b", 0.5, 0, 0.5748], ["Ge", "2b", 0.5, 0, 0.8578]], "relaxed_in": "r²SCAN", "before_relaxation": {"source": "a calculated one from the Open Quantum Materials Database", "space_group": "Amm2", "cell": {"a": 4.487, "b": 4.396, "c": 17.246}, "sites": [["Ce", "2a", 0, 0, 0], ["Ce", "2b", 0.5, 0, 0.2161], ["Ir", "2a", 0, 0, 0.7888], ["Pd", "2b", 0.5, 0, 0.43], ["Ge", "2a", 0, 0, 0.3584], ["Ge", "2a", 0, 0, 0.6477], ["Ge", "2b", 0.5, 0, 0.5732], ["Ge", "2b", 0.5, 0, 0.8555]]}}, "notes_on_the_results": {"notes": ["The formation energy is relative to fcc Ce, fcc Ir, fcc Pd (ferromagnetic in r²SCAN, unlike the real metal; the moments lower that metal by about 10 meV per Pd atom) and diamond Ge.", "The magnetic order is undecided, since the states that were compared may fill their orbitals differently."]}, "run_times": {"relaxation_and_ground_state": ["The learned potential PET-MAD, first guess at the structure, which DFT may not use (8 atoms): 14 s on 4 vCPUs (AMD EPYC).", "r²SCAN single point, 6 runs (8 atoms, spin-polarised): from 56 s (72 k-points) to 2.8 min (240 k-points, light settings) on 4 vCPUs (AMD EPYC), summing to 12 min.", "r²SCAN single point, 12 runs (spin-polarised): from 80 s (16 atoms, 120 k-points, light settings) to 9.2 min (16 atoms, 294 k-points) on 16 vCPUs, summing to 50 min.", "r²SCAN single point, 2 runs (16 atoms, 294 k-points, spin-polarised): 3.7 to 9.8 min each on 32 vCPUs (AMD EPYC).", "r²SCAN relaxation, 2 runs (spin-polarised): 3.5 min (16 atoms, 140 k-points, 4 steps) and 3.7 min (8 atoms, 280 k-points, 7 steps) on 16 vCPUs.", "r²SCAN relaxation, 3 runs (16 atoms, spin-polarised): from 13 min (140 k-points, 5 steps) to 30 min (294 k-points, 5 steps) on 32 vCPUs (AMD EPYC), summing to 65 min.", "r²SCAN single point (8 atoms, 216 k-points, light settings): 9 s on 4 vCPUs (AMD EPYC).", "r²SCAN single point (16 atoms, 144 k-points, spin-polarised, light settings): 49 s on 16 vCPUs (AMD EPYC).", "r²SCAN relaxation, with its SCF unconverged, 3 runs (16 atoms, spin-polarised): from 4.4 min (140 k-points) to 8.6 min (294 k-points) on 16 vCPUs (AMD EPYC), summing to 18 min.", "r²SCAN single point, with its SCF unconverged (16 atoms, 294 k-points, spin-polarised): 9.2 min on 16 vCPUs (AMD EPYC).", "r²SCAN single point with band energies (16 atoms, 294 k-points, bands at 222 k-points, spin-polarised): 17 min on 16 vCPUs (AMD EPYC).", "r²SCAN single point with density of states (16 atoms, 72 k-points, 576-point k-mesh for the density of states, spin-polarised): 4.5 min on 16 vCPUs (AMD EPYC).", "r²SCAN+SOC single point with density of states (16 atoms, 72 k-points, 576-point k-mesh for the density of states): 64 min on 16 vCPUs (AMD EPYC).", "Together these used 88 vCPU-hours."]}}